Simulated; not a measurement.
{"step": "CH3CN* + O* → CH2CN* + OH*", "face": "W(110)", "about": "Part of a network of reactions for the thermal atomic layer deposition of W on itself. The slab was cut from the crystal at rev-vdW-DF2's lattice (a = 3.172 Å), and is 6.7 Å thick, with its lowest 50% of atoms held. In rev-vdW-DF2's tests of this slab with Cl, CO and an adatom, a finer k-mesh than the energies' moved an energy of adsorption by up to 0.04 eV (2.1%), a wider cell (where the site was the same) by 0.010 eV (0.5%), and more held layers by 0.02 eV (0.8%), where the percentages are of those energies' mean size.", "method": "Plane-wave PAW DFT in our DFT code. rev-vdW-DF2 made the structures and vibrations, from starts that learned potentials proposed, and r²SCAN+rVV10, optB88-vdW and RPBE are single points on those structures. optB88-vdW is close kin to rev-vdW-DF2, so their agreement shows little, and RPBE has no dispersion, so it binds large fragments too weakly. A star marks what is adsorbed. Each fragment is alone in its cell on a clean face, where a film that grows is crowded and rough. Energies are electronic, with no zero-point energy unless they say so. The slab is W64, with its lowest 32 atoms held, in a cell of 1.14 nm² by 25 Å, with a dipole correction. Its k-mesh is 3×3 for structures and 3×3 for energies, which are extrapolated from a Gaussian smearing of 0.2 eV. Each energy had a search for lower electronic states. rev-vdW-DF2's also tested for a magnet, and the other methods have spin only where it found one. Wavenumbers are with the slab held still, so by the reduced mass the stretch of a bond to one of its atoms is too low, by up to about half where that atom is much the lighter. Reactants and products are each at their lowest found, and apart, from runs that aren't among those timed here. Atoms count as bonded within 1.22 times the sum of their covalent radii plus 0.1 Å, and hollows of different stacking aren't told apart.", "search": "The learned potential PET-MAD began 18 scans and 40 guesses with the bonds half made, and refined the lowest, which it also tried at 24 other places. Another learned potential climbed from 32 copies of the lowest tops. DFT tried 2 of the lowest paths, and a lower one may exist. Moves between sites and conformers are taken to be faster than the step. One calculator jumped between all these structures, which is the likely cause of any warning on its trajectory's energy.", "known_errors": ["Against 15 barriers of small molecules on Ru, Rh, Ir and NiAl, derived from measurements (three are those of functionals that match molecular beams, one of them RPBE), the mean absolute error was 0.41 eV (46% of the mean size) in rev-vdW-DF2, 0.50 (55%) in r²SCAN+rVV10, 0.35 (39%) in optB88-vdW and 0.16 (18%) in RPBE. On average rev-vdW-DF2 put the 7 from the gas 0.56 eV (77%) too low, the 5 splittings on the surface 0.29 eV (31%) too low and the 3 recombinations 0.28 eV (22%) too high. In rev-vdW-DF2, 29 differences between them of over 0.2 eV (0.87 on average) were 58% off, and 86% had the right sign. So rev-vdW-DF2 missed our pass mark (0.2 eV and 25%, with differences under 50% off and 85% right in sign). RPBE met it. Trends between faces are barely tested. No measured case had a halogen, a precursor or a large ligand, or was on Mo or a silicide.", "A random 162 steps were searched again on PET-MAD alone, about three times as hard and from another seed. In rev-vdW-DF2 its top was over 0.1 eV lower (about 14% of a typical barrier) in 24, and that much higher in 11. Only 10 of the lower ones were converged saddles that lead to the products, and those were at most 0.5 eV lower.", "As a test of the program alone, VASP made r²SCAN+rVV10 single points on the same structures for 1099 steps of smaller fragments without spin. Its barriers differed from our DFT code's by a mean 0.004 eV (0.6% of their mean size), and by at most 0.03."], "outcome": "The top is a saddle that was converged on DFT's forces, with a negative curvature along its mode. DFT relaxations from its two sides gave the structures before and after it. Those could stop at 0.05 eV/Å, so either may be a shelf and no true minimum.", "top_above_the_reactants_eV": {"rev-vdW-DF2": 1.87, "r²SCAN+rVV10": 2.01, "optB88-vdW": 1.95, "RPBE": 2.01, "range": "0.14 eV, 7% of their mean size (0.14 eV without RPBE)"}, "reaction_energy_eV": {"rev-vdW-DF2": 1.59, "r²SCAN+rVV10": 1.66, "optB88-vdW": 1.64, "RPBE": 1.7, "range": "0.11 eV, 7% of their mean size (0.07 eV without RPBE)", "signs": "agree"}, "rates": {"about": "By transition-state theory, at kT/h over the highest in free energy of the top and the two sides, with no tunnelling, diffusion or count of equivalent paths. Where two fragments meet, a constant is per site, and is to be multiplied by both coverages. The adsorbate's atoms vibrate harmonically on a rigid slab, with imaginary modes and those under 50 cm⁻¹ raised to that, which understates the entropy of what is loosely bound.", "°C": [200, 300, 400], "forward": {"rev-vdW-DF2_zero_point_change_to_the_top_eV": -0.16, "rev-vdW-DF2_prefactor_over_the_top_at_300_°C_per_s": "3.5e+12", "log10_rate_constant_per_s": {"rev-vdW-DF2": [-5.8, -2.5, -0.3], "r²SCAN+rVV10": [-7.2, -3.7, -1.3], "optB88-vdW": [-6.6, -3.2, -0.9], "RPBE": [-7.2, -3.7, -1.3], "range": [1.4, 1.2, 1.0], "range_without_RPBE": [1.4, 1.2, 1.0]}}, "backward": {"rev-vdW-DF2_zero_point_change_to_the_top_eV": -0.11, "rev-vdW-DF2_prefactor_over_the_top_at_300_°C_per_s": "3.4e+12", "log10_rate_constant_per_s": {"rev-vdW-DF2": [10.8, 11.1, 11.3], "r²SCAN+rVV10": [10.0, 10.4, 10.8], "optB88-vdW": [10.4, 10.8, 11.1], "RPBE": [10.5, 10.8, 11.1], "range": [0.8, 0.7, 0.5], "range_without_RPBE": [0.8, 0.7, 0.5]}}}, "in_rev-vdW-DF2": {"apart": {"CH3CN*": "C to 3 W; N to 3 W", "O*": "O to 3 W", "CH2CN*": "C to 1 W; C to 3 W; N to 3 W", "OH*": "O to 3 W"}, "along_the_path": {"before": {"eV_against_the_top_on_the_structures_mesh": -1.83, "parting_C1–H2_Å": 1.1, "forming_H2–O7_Å": 2.75, "bonded": "C to 3 W; N to 3 W; O to 3 W"}, "top": {"eV_against_the_top_on_the_structures_mesh": 0.0, "parting_C1–H2_Å": 1.52, "forming_H2–O7_Å": 1.17, "bonded": "C to 1 W; C to 3 W; N to 3 W; O to 2 W"}, "after": {"eV_against_the_top_on_the_structures_mesh": -0.23, "parting_C1–H2_Å": 2.19, "forming_H2–O7_Å": 0.99, "bonded": "C to 1 W; C to 3 W; N to 3 W; O to 2 W"}}, "at_the_top": {"bonds_to_the_slab_Å": {"C1–W(s)": [2.48], "C5–W(s)": [2.16, 2.21, 2.35], "N6–W(s)": [2.02, 2.21, 2.28], "O7–W(s)": [2.05, 2.07]}, "own_bonds_Å": {"C1–H3": 1.1, "C1–H4": 1.09, "C1–C5": 1.46, "C5–N6": 1.37, "H2–O7": 1.17}, "bader_charge_e": -2.25, "bader_charges_e": {"C1": -0.27, "H2": 0.44, "H3": 0.06, "H4": 0.05, "C5": -0.15, "N6": -1.25, "O7": -1.13}, "work_function_eV": {"clean": 5.02, "with_it": 4.77}, "d_band_centre_of_the_bonded_atoms_when_clean_eV": 0.0, "largest_move_of_a_slab_atom_Å": 0.09, "wavenumbers_cm-1": "1175i 141 238 258 308 334 342 393 429 554 610 648 881 922 1005 1200 1297 1344 1381 2930 3052", "structure_Å": "C1 0.00 0.00 2.47; H2 1.41 0.28 1.99; H3 0.28 0.80 3.17; H4 -0.21 -0.94 2.98; C5 -0.97 0.44 1.47; N6 -2.00 1.33 1.37; O7 2.39 0.74 1.53; W(s) 0.40 -0.48 0.07; W(s) -2.36 -0.47 0.01; W(s) -0.50 2.22 0.00; W(s) -3.29 2.19 0.06; W(s) 3.22 -0.45 0.05; W(s) 2.23 2.19 0.09"}}, "run_times": ["a search for a fragment's poses with the learned potential PET-MAD (70 atoms): 226 s on 16 vCPUs (AMD EPYC).", "a search for a step's saddles with the learned potential PET-MAD (71 atoms): 461 s on 16 vCPUs (AMD EPYC).", "rev-vdW-DF2 search for a saddle and its ends in our DFT code, with the learned potential PET-MAD choosing the steps (71 atoms): 969 s on 16 vCPUs (AMD EPYC).", "rev-vdW-DF2 relaxation of a slab in our DFT code (64 atoms): 78 s on 16 vCPUs (Intel Xeon).", "rev-vdW-DF2 single point on a slab in our DFT code, with a search for lower electronic states, 3 runs (64 to 71 atoms): 122 to 428 s each on 16 vCPUs (AMD EPYC, Intel Xeon).", "r²SCAN+rVV10 single point on a slab in our DFT code, with a search for lower electronic states, 2 runs (64 to 71 atoms): 151 to 165 s each on 16 vCPUs (AMD EPYC).", "optB88-vdW single point on a slab in our DFT code, with a search for lower electronic states, 2 runs (64 to 71 atoms): 45 to 86 s each on 16 vCPUs (AMD EPYC).", "RPBE single point on a slab in our DFT code, with a search for lower electronic states, 2 runs (64 to 71 atoms): 29 to 53 s each on 16 vCPUs (AMD EPYC).", "searches for saddles and their ends with a learned potential, and not DFT (71 atoms): 31 s on one shared H100.", "rev-vdW-DF2 force constants of an adsorbate by finite differences in our DFT code, 2 runs (71 atoms): 609 to 887 s each on 16 vCPUs (Intel Xeon)."]}